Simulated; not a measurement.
{"step": "cyclo[CH2CH2CH2CH2CH]* → cyclo[CH2CH2CH2CHCH]* + H*", "face": "NbSi₂(10-12)", "about": "Part of a network of reactions for the thermal atomic layer deposition of NbSi2 on itself. The slab was cut from the crystal at rev-vdW-DF2's lattice (a = 4.810, c = 6.607 Å), and is 7.6 Å thick, with its lowest 52% of atoms held and Si outermost. In rev-vdW-DF2 it had the lowest surface energy, by only 1 to 3%, of 24 endings of 6 low-index faces that aren't polar, each in its smallest cell, at chemical potentials midway between those of the film's equilibria with its two neighbouring solids. In rev-vdW-DF2's tests of this slab with Cl, CO and an adatom, a finer k-mesh than the energies' moved an energy of adsorption by up to 0.006 eV (0.5%), a wider cell (where the site was the same) by 0.01 eV (1.0%), and more held layers by 0.03 eV (2.5%), where the percentages are of those energies' mean size.", "method": "Plane-wave PAW DFT in our DFT code. rev-vdW-DF2 made the structures and vibrations, from starts that learned potentials proposed, and r²SCAN+rVV10, optB88-vdW and RPBE are single points on those structures. optB88-vdW is close kin to rev-vdW-DF2, so their agreement shows little, and RPBE has no dispersion, so it binds large fragments too weakly. A star marks what is adsorbed. Each fragment is alone in its cell on a clean face, where a film that grows is crowded and rough. Energies are electronic, with no zero-point energy unless they say so. The slab is Nb27Si60, with its lowest 45 atoms held, in a cell of 1.53 nm² by 25 Å, with a dipole correction. Its k-mesh is 2×2 shifted for structures and 3×3 shifted for energies, which are extrapolated from a Gaussian smearing of 0.2 eV. Each energy had a search for lower electronic states. rev-vdW-DF2's also tested for a magnet, and the other methods have spin only where it found one. Wavenumbers are with the slab held still, so by the reduced mass the stretch of a bond to one of its atoms is too low, by up to about half where that atom is much the lighter. Reactants and products are each at their lowest found, and apart, from runs that aren't among those timed here. Atoms count as bonded within 1.22 times the sum of their covalent radii plus 0.1 Å, and hollows of different stacking aren't told apart.", "search": "The learned potential PET-MAD began 18 scans and 40 guesses with the bonds half made, and refined the lowest, which it also tried at 24 other places. Another learned potential climbed from 32 copies of the lowest tops. DFT tried 3 of the lowest paths, and a lower one may exist. Moves between sites and conformers are taken to be faster than the step. One calculator jumped between all these structures, which is the likely cause of any warning on its trajectory's energy.", "known_errors": ["Against 15 barriers of small molecules on Ru, Rh, Ir and NiAl, derived from measurements (three are those of functionals that match molecular beams, one of them RPBE), the mean absolute error was 0.41 eV (46% of the mean size) in rev-vdW-DF2, 0.50 (55%) in r²SCAN+rVV10, 0.35 (39%) in optB88-vdW and 0.16 (18%) in RPBE. On average rev-vdW-DF2 put the 7 from the gas 0.56 eV (77%) too low, the 5 splittings on the surface 0.29 eV (31%) too low and the 3 recombinations 0.28 eV (22%) too high. In rev-vdW-DF2, 29 differences between them of over 0.2 eV (0.87 on average) were 58% off, and 86% had the right sign. So rev-vdW-DF2 missed our pass mark (0.2 eV and 25%, with differences under 50% off and 85% right in sign). RPBE met it. Trends between faces are barely tested. No measured case had a halogen, a precursor or a large ligand, or was on Mo or a silicide.", "A random 162 steps were searched again on PET-MAD alone, about three times as hard and from another seed. In rev-vdW-DF2 its top was over 0.1 eV lower (about 14% of a typical barrier) in 24, and that much higher in 11. Only 10 of the lower ones were converged saddles that lead to the products, and those were at most 0.5 eV lower.", "As a test of the program alone, VASP made r²SCAN+rVV10 single points on the same structures for 1099 steps of smaller fragments without spin. Its barriers differed from our DFT code's by a mean 0.004 eV (0.6% of their mean size), and by at most 0.03."], "outcome": "The top is a saddle that was converged on DFT's forces, with a negative curvature along its mode. DFT relaxations from its two sides gave the structures before and after it. Those could stop at 0.05 eV/Å, so either may be a shelf and no true minimum.", "top_above_the_reactants_eV": {"rev-vdW-DF2": 1.12, "r²SCAN+rVV10": 1.15, "optB88-vdW": 1.16, "RPBE": 1.23, "range": "0.11 eV, 9% of their mean size (0.04 eV without RPBE)"}, "reaction_energy_eV": {"rev-vdW-DF2": 0.19, "r²SCAN+rVV10": 0.15, "optB88-vdW": 0.23, "RPBE": 0.41, "range": "0.26 eV, 106% of their mean size (0.08 eV without RPBE)", "signs": "agree"}, "rates": {"about": "By transition-state theory, at kT/h over the highest in free energy of the top and the two sides, with no tunnelling, diffusion or count of equivalent paths. Where two fragments meet, a constant is per site, and is to be multiplied by both coverages. The adsorbate's atoms vibrate harmonically on a rigid slab, with imaginary modes and those under 50 cm⁻¹ raised to that, which understates the entropy of what is loosely bound.", "°C": [200, 300, 400], "forward": {"rev-vdW-DF2_zero_point_change_to_the_top_eV": -0.17, "rev-vdW-DF2_prefactor_over_the_top_at_300_°C_per_s": "3.5e+12", "log10_rate_constant_per_s": {"rev-vdW-DF2": [2.4, 4.2, 5.5], "r²SCAN+rVV10": [2.0, 3.9, 5.3], "optB88-vdW": [1.9, 3.8, 5.2], "RPBE": [1.2, 3.3, 4.7], "range": [1.2, 0.9, 0.8], "range_without_RPBE": [0.5, 0.4, 0.3]}}, "backward": {"rev-vdW-DF2_zero_point_change_to_the_top_eV": -0.03, "rev-vdW-DF2_prefactor_over_the_top_at_300_°C_per_s": "6.9e+12", "log10_rate_constant_per_s": {"rev-vdW-DF2": [3.3, 5.0, 6.2], "r²SCAN+rVV10": [2.4, 4.3, 5.6], "optB88-vdW": [3.1, 4.9, 6.1], "RPBE": [4.5, 6.0, 7.0], "range": [2.1, 1.7, 1.4], "range_without_RPBE": [0.9, 0.7, 0.6]}}}, "in_rev-vdW-DF2": {"apart": {"cyclo[CH2CH2CH2CH2CH]*": "C to 1 Nb and 1 Si; H to 1 Nb", "cyclo[CH2CH2CH2CHCH]*": "C to 1 Nb and 1 Si; H to 1 Nb; C to 1 Si", "H*": "H to 1 Nb and 1 Si"}, "along_the_path": {"before": {"eV_against_the_top_on_the_structures_mesh": -0.86, "parting_C12–H14_Å": 1.13, "bonded": "C to 1 Si; H to 1 Nb"}, "top": {"eV_against_the_top_on_the_structures_mesh": 0.0, "parting_C12–H14_Å": 1.73, "bonded": "C to 1 Si; C to 1 Nb; H to 1 Nb and 1 Si"}, "after": {"eV_against_the_top_on_the_structures_mesh": -0.34, "parting_C12–H14_Å": 2.64, "bonded": "C to 1 Si; C to 1 Nb; H to 1 Nb and 1 Si"}}, "at_the_top": {"bonds_to_the_slab_Å": {"C1–Si(s)": [1.89], "C12–Nb(s)": [2.55], "H14–Si(s)": [1.81], "H14–Nb(s)": [1.88]}, "own_bonds_Å": {"C1–C3": 1.55, "C3–C6": 1.54, "C6–C9": 1.53, "C1–C12": 1.55, "C9–C12": 1.54}, "bader_charge_e": -1.08, "bader_charges_e": {"C1": -0.65, "C3": 0.04, "C6": 0.04, "C9": 0.04, "C12": -0.24}, "work_function_eV": {"clean": 4.98, "with_it": 4.55}, "d_band_centre_of_the_bonded_atoms_when_clean_eV": 0.64, "largest_move_of_a_slab_atom_Å": 0.32, "wavenumbers_cm-1": "812i 64 75 107 186 221 267 379 535 555 650 742 832 839 854 888 897 952 987 1002 1027 1051 1119 1138 1157 1211 1221 1267 1283 1292 1430 1434 1445 1621 2891 2907 2925 2936 2957 2967 2975 2993", "structure_Å": "C1 0.00 0.00 1.79; H2 1.03 0.27 2.08; C3 -0.63 -1.00 2.79; H4 -0.05 -0.98 3.73; H5 -0.62 -2.04 2.43; C6 -2.05 -0.47 3.03; H7 -2.48 -0.81 3.99; H8 -2.73 -0.83 2.24; C9 -1.89 1.05 2.94; H10 -1.41 1.43 3.87; H11 -2.85 1.59 2.83; C12 -0.92 1.24 1.76; H13 -0.37 2.19 1.84; H14 -2.38 1.04 0.86; Si(s) 0.03 -0.52 -0.03; Nb(s) -1.50 1.63 -0.69; Si(s) -3.80 0.43 -0.07"}}, "run_times": ["a search for a fragment's poses with the learned potential PET-MAD (101 atoms): 675 s on 16 vCPUs (AMD EPYC).", "a search for a step's saddles with the learned potential PET-MAD (101 atoms): 1,326 s on 16 vCPUs (Intel Xeon).", "rev-vdW-DF2 search for a saddle and its ends in our DFT code, with the learned potential PET-MAD choosing the steps (101 atoms): 1,300 s on 16 vCPUs (AMD EPYC).", "rev-vdW-DF2 relaxation of a slab in our DFT code (87 atoms): 33 s on 16 vCPUs (AMD EPYC).", "rev-vdW-DF2 single point on a slab in our DFT code, with a search for lower electronic states, 3 runs (87 to 101 atoms): 16 to 225 s each on 16 vCPUs (AMD EPYC).", "r²SCAN+rVV10 single point on a slab in our DFT code, with a search for lower electronic states, 2 runs (87 to 101 atoms): 89 to 146 s each on 16 vCPUs (AMD EPYC).", "optB88-vdW single point on a slab in our DFT code, with a search for lower electronic states, 2 runs (87 to 101 atoms): 48 to 80 s each on 16 vCPUs (AMD EPYC).", "RPBE single point on a slab in our DFT code, with a search for lower electronic states, 2 runs (87 to 101 atoms): 24 to 213 s each on 16 vCPUs (AMD EPYC, Intel Xeon).", "searches for saddles and their ends with a learned potential, and not DFT (101 atoms): 7 s on one shared H100.", "rev-vdW-DF2 force constants of an adsorbate by finite differences in our DFT code, 3 runs (101 atoms): 377 to 798 s each on 16 vCPUs (AMD EPYC, Intel Xeon)."]}